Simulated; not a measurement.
{"material": "P4/mmm CuAu(110) on C2/c Y₂SiO₅(10-1)", "family": "metals on semiconductors and insulators", "design": {"substrate": "Y2SiO5", "film": "CuAu", "fit": 1}, "method": "One abrupt interface between two stoichiometric slabs in vacuum, at 0 K, with the film strained to the substrate. Indices are on the axes of each space group's standard setting. Each crystal was relaxed beforehand in r²SCAN+rVV10 in VASP. The learned potential PET-MAD ranked its faces and endings, and with D3 chose the arrangement, and but for magnetic metals and some other magnets set the film's thinning and inner displacements and each slab's far face, which DFT holds as they are. r²SCAN+rVV10 in our DFT code (PAW, 480 eV, dipole correction) relaxed up to 6 Å on each side of the interface, and the same atoms of each slab alone, for up to three pairs of endings. The values are those of the pair with the highest work of separation less the cost of its two cuts, which is the potential's less what the bare slabs gain in DFT. Band edges are those of the unstrained bulk crystals in HSE06, plus any spin–orbit shift from r²SCAN in VASP, lined up by the atoms' potentials in each slab's middle, and followed to the interface along any field there.", "check_against_measurements": {"summary": "The barriers were compared with published measurements on 249 pairs, whatever face was measured and with a pair's two barriers related by its measured gap, and were 0.45 eV off for electrons and 0.53 for holes (root mean square), with the largest misses on wide gaps. Their differences between two substrates under one metal beat predicting none, though for electrons only narrowly without the gaps of over 5 eV, but those between two metals on one substrate didn't: they were 0.44 eV off against 0.38, though 70% of those measured at 0.2 eV or more had the right sign. The works were compared with those of 62 pairs, mostly from liquid drops on ceramics or glass and then raised by 28% (the median by which the solid metals' calculated surface energies exceed their liquids' measured surface tensions), and were 0.76 J/m² too high on average, most of all on nitrides, SiC and diamond, and their differences were worse than predicting none (1.04 against 0.54 J/m²). The dipole is unchecked. Where two metals' barriers were calculated to differ by 0.65 eV or more, the measured difference was typically a third of that, so a ranking of metals is the calculation's, and may not hold in real contacts. The 25 electron barriers that were calculated at 0.6 eV or less, with 1.5 eV or more for holes, were 0.5 eV too low on average. About a fifth of the library was added after this comparison: most of its magnets, ordered alloys and semimetals, every crystal of over 24 atoms, and those with Pr, Nd or a noble gas. Eleven electron barriers with those metals, seven of them Cr's, were then 0.77 eV off, or 0.43 without Cr on BN, which was 2.2 eV too low. Three more were stopped unfinished.", "properties": {"electron barrier": {"bar": "missed, with an error in a change of substrate of 0.63 eV, against a bar of 0.40 and 1.31 for predicting no change", "least_change_taken_as_resolved": "0.65 eV"}, "hole barrier": {"bar": "missed, with an error in a change of substrate of 0.80 eV, against a bar of 0.40 and 1.71 for predicting no change", "least_change_taken_as_resolved": "0.8 eV"}}, "failed": {"a barrier's change between two metals on one substrate": "an error of 0.44 eV, against a bar of 0.40 and 0.38 for predicting no change", "work of separation": "an error in a change of 1.04 J/m², against a bar of 0.45 and 0.54 for predicting no change"}}, "warnings": ["Only those faces of Y₂SiO₅ that have small cells were tried, so it may have one of lower energy.", "Nothing tests how far the two crystals would react in time, or whether this interface could be grown. Other faces, endings or oxygen contents can give very different values."], "caution": "Some of these results are doubtful; see the notes after them.", "substrate": {"formula": "Y2SiO5", "space_group": "C2/c", "face": "(10-1)", "cells_in_the_ending": 1, "outer_planes_before_relaxing": "O₄, Y₂ at 0.4 Å, Si₂O₂ at 1.0 Å, Y₂O₂ at 1.7 Å", "on_the_relaxed_bare_face": "each element's outermost atom lies at a depth of 0.0 Å for O, 0.7 Å for Y and 0.9 Å for Si", "hse06_gap_eV": 6.56, "r2scan_rvv10_gap_without_spin_orbit_coupling_eV": 5.42, "spin_orbit_coupling_included": true, "bare_ionisation_energy_eV": 8.19, "bare_electron_affinity_eV": 1.63}, "film": {"formula": "CuAu", "space_group": "P4/mmm", "face": "(110)", "cells_in_the_ending": 1, "outer_planes_before_relaxing": "CuAu, CuAu at 2.0 Å", "on_the_relaxed_bare_face": "each element's outermost atom lies at a depth of 0.0 Å for Au and 0.1 Å for Cu", "note": "The lattice lengths are the unstrained crystal's, and the bare levels the strained film's.", "bare_work_function_eV": 4.95}, "fit": "6 cells of CuAu(110) on 1 of Y₂SiO₅(10-1), with [001] along [010], in 83.7 Å² and 200 atoms; the film is strained by +1.6% and −2.2% in the plane and +0.9% along its normal", "values": {"electron_barrier_eV": 2.7, "hole_barrier_eV": 3.86, "work_of_separation_J_per_m2": 0.91, "shortest_distance_across_A": 1.98, "interface_dipole_eV": 0.62}, "standard_errors": {}, "definitions": {"electron_barrier_eV": "The substrate's conduction edge less the Fermi level.", "hole_barrier_eV": "The Fermi level less the substrate's valence edge.", "work_of_separation_J_per_m2": "The energy to part the interface into two relaxed slabs, with the film still strained.", "shortest_distance_across_A": "The shortest distance between an atom of the substrate and one of the film.", "interface_dipole_eV": "How far joining raises the film's levels against the substrate's, from where a common vacuum level puts them."}, "search": ["the learned potential PET-MAD, with D3's dispersion, relaxed 32 placings of 2 pairs of endings, and has a work of separation of 0.94 J/m² for this one", "Y₂SiO₅ ends, before relaxing and in one cell of its face, in O₄, Y₂ at 0.4 Å, Si₂O₂ at 1.0 Å, Y₂O₂ at 1.7 Å", "CuAu ends, before relaxing and in one cell of its face, in CuAu, CuAu at 2.0 Å", "CuAu's (110) is (100) on the fcc-like axes that are often used for it"], "other_endings": ["in the same DFT with Y₂SiO₅ ending in O₂, Y₂O₂ at 0.4 Å, Si₂O₂ at 1.2 Å, Y₂O₂ at 1.8 Å, which ranks 0.16 J/m² behind: electron barrier 3.36 eV, hole barrier 3.20 eV, dipole +0.98 eV and work of separation 0.88 J/m², with a bare ionisation energy of 7.17 eV for Y₂SiO₅ and Cu–O nearest across (its joined cell's furthest atom, of O, moved 0.36 Å)"], "bonding": "shortest distance across 1.98 Å (Cu–O, the film's atom first); contacts within 1.17 times their covalent radii and 0.7 Å of both atoms' shortest: Cu–O 3.6 per nm² at 1.98–2.04 Å, Au–O 1.2 per nm² at 2.33 Å, Au–Y 4.8 per nm² at 2.83–3.73 Å, Cu–Y 2.4 per nm² at 2.92–3.76 Å", "structure": {"cell_A": [[6.704, 0.0, 0.0], [0.0, 12.488, 0.0], [0.0, 0.0, 44.8]], "symbols": "O O O O Y Y O O Si Si Y Y O O O O O O O O Y Y Si Si O O Y Y O O O O O O O O Y Y O O Si Si Y Y O O O O O O O O Y Y Si Si O O Y Y O O O O O O O O Y Y O O Si Si Y Y O O O O O O O O Y Y Si Si O O Y Y O O O O O O O O Y Y O O Si Si Y Y O O O O O O O O Y Y Si Si O O Y Y O O O O Cu Au Cu Au Cu Au Cu Au Cu Au Cu Au Cu Au Cu Au Cu Au Cu Au Cu Au Cu Au Cu Au Cu Au Cu Au Cu Au Cu Au Cu Au Cu Au Cu Au Cu Au Cu Au Cu Au Cu Au Cu Au Cu Au Cu Au Cu Au Cu Au Cu Au Cu Au Cu Au Cu Au Cu Au Cu Au Cu Au", "substrate_atoms": 128, "positions_from_the_learned_potential_A": [[1.58, 6.9, 6.67], [1.78, 0.65, 6.67], [0.39, 9.42, 6.51], [2.98, 3.18, 6.53], [1.71, 4.81, 7.23], [1.65, 11.05, 7.23], [3.74, 10.59, 7.46], [6.33, 4.35, 7.46], [0.77, 8.1, 7.37], [2.59, 1.86, 7.38], [5.97, 2.32, 8.18], [4.08, 8.55, 8.18], [1.82, 8.75, 8.5], [1.52, 2.51, 8.5], [3.91, 1.32, 8.22], [6.14, 7.56, 8.2], [6.33, 0.09, 8.87], [3.73, 6.33, 8.87], [1.38, 5.3, 9.45], [1.97, 11.54, 9.44], [4.23, 11.78, 9.27], [5.83, 5.54, 9.27], [2.75, 5.92, 10.11], [0.6, 12.17, 10.1], [5.97, 3.35, 10.06], [4.09, 9.59, 10.06], [1.71, 9.34, 10.64], [1.65, 3.1, 10.64], [3.37, 4.61, 10.84], [6.68, 10.86, 10.83], [2.44, 7.16, 11.07], [0.92, 0.92, 11.07], [4.31, 12.09, 11.59], [5.74, 5.85, 11.59], [3.34, 2.12, 11.88], [0.01, 8.36, 11.88], [4.99, 9.9, 12.07], [5.06, 3.65, 12.07], [0.65, 3.32, 12.55], [2.7, 9.57, 12.55], [3.96, 0.81, 12.62], [6.09, 7.05, 12.62], [2.5, 7.41, 13.29], [0.85, 1.17, 13.29], [5.29, 1.43, 13.36], [4.77, 7.67, 13.36], [0.44, 6.56, 13.77], [2.91, 0.32, 13.77], [2.91, 5.28, 13.97], [0.44, 11.52, 13.97], [4.77, 10.41, 14.37], [5.29, 4.16, 14.37], [0.85, 4.43, 14.44], [2.5, 10.67, 14.44], [6.09, 11.03, 15.11], [3.96, 4.79, 15.11], [2.7, 8.52, 15.18], [0.65, 2.27, 15.18], [5.06, 1.94, 15.66], [4.99, 8.19, 15.66], [0.01, 9.72, 15.85], [3.34, 3.47, 15.85], [5.72, 12.25, 16.11], [4.33, 6.0, 16.11], [0.98, 4.72, 16.69], [2.37, 10.96, 16.69], [6.7, 7.25, 16.94], [3.36, 1.0, 16.94], [1.64, 2.53, 17.13], [1.71, 8.78, 17.13], [4.0, 8.45, 17.61], [6.06, 2.2, 17.61], [0.61, 5.93, 17.69], [2.74, 12.18, 17.69], [5.86, 0.05, 18.36], [4.2, 6.29, 18.36], [1.94, 6.56, 18.43], [1.41, 0.31, 18.43], [3.79, 11.69, 18.83], [6.27, 5.44, 18.83], [6.27, 10.4, 19.03], [3.79, 4.16, 19.03], [1.41, 3.05, 19.43], [1.94, 9.29, 19.43], [4.2, 9.55, 19.51], [5.86, 3.31, 19.51], [2.74, 3.67, 20.18], [0.61, 9.91, 20.18], [6.06, 1.16, 20.25], [4.0, 7.4, 20.25], [1.71, 7.07, 20.73], [1.64, 0.82, 20.73], [3.38, 2.33, 20.87], [6.68, 8.59, 20.89], [2.39, 4.87, 21.19], [0.98, 11.13, 21.17], [4.23, 9.78, 21.76], [5.77, 3.56, 21.76], [3.25, 12.32, 22.13], [0.08, 6.09, 22.03], [4.99, 7.61, 22.16], [5.07, 1.38, 22.16], [0.71, 1.16, 22.73], [2.66, 7.35, 22.77], [4.0, 11.01, 22.76], [6.1, 4.79, 22.73], [2.43, 5.21, 23.47], [1.03, 11.48, 23.43], [5.41, 11.65, 23.28], [4.73, 5.47, 23.33], [0.34, 4.35, 24.01], [3.12, 10.6, 24.09], [2.88, 3.06, 23.91], [0.56, 9.36, 23.94], [4.84, 8.14, 24.39], [5.18, 1.75, 24.43], [0.88, 2.12, 24.7], [2.51, 8.34, 24.73], [6.19, 8.83, 25.03], [3.93, 2.62, 25.06], [2.97, 6.26, 25.42], [0.47, 0.04, 25.29], [5.08, 12.13, 25.49], [5.17, 5.97, 25.53], [0.26, 7.52, 25.64], [3.04, 1.55, 25.92], [5.72, 10.05, 25.97], [4.61, 3.88, 25.77], [6.08, 8.27, 38.22], [1.06, 10.35, 38.29], [6.08, 10.35, 36.24], [1.06, 8.27, 36.19], [6.09, 8.27, 34.15], [1.06, 10.35, 34.15], [6.09, 10.37, 32.14], [1.01, 8.26, 32.09], [6.09, 8.18, 29.93], [0.94, 10.32, 30.01], [5.98, 10.15, 27.94], [1.28, 8.29, 27.96], [6.08, 4.11, 38.22], [1.06, 6.19, 38.29], [6.08, 6.19, 36.24], [1.06, 4.11, 36.19], [6.09, 4.11, 34.15], [1.06, 6.19, 34.15], [6.11, 6.16, 32.01], [1.09, 4.12, 32.08], [6.12, 4.15, 30.07], [1.26, 6.19, 29.98], [6.15, 6.27, 28.23], [0.92, 4.08, 27.85], [6.08, 12.43, 38.22], [1.06, 2.03, 38.29], [6.08, 2.03, 36.24], [1.06, 12.44, 36.19], [6.09, 12.43, 34.15], [1.06, 2.03, 34.15], [6.1, 2.04, 32.07], [1.07, 12.43, 32.14], [6.16, 0.0, 30.11], [1.13, 2.04, 30.03], [6.11, 1.97, 28.09], [0.95, 12.33, 27.93], [2.73, 8.27, 38.22], [4.41, 10.35, 38.29], [2.73, 10.35, 36.24], [4.41, 8.27, 36.19], [2.74, 8.27, 34.15], [4.41, 10.35, 34.15], [2.71, 10.33, 32.07], [4.45, 8.25, 32.09], [2.73, 8.36, 30.11], [4.49, 10.32, 30.1], [2.8, 10.39, 28.06], [4.22, 8.13, 27.96], [2.73, 4.11, 38.22], [4.41, 6.19, 38.29], [2.73, 6.19, 36.24], [4.41, 4.11, 36.19], [2.74, 4.11, 34.15], [4.41, 6.19, 34.15], [2.73, 6.22, 32.15], [4.4, 4.11, 32.1], [2.71, 4.07, 29.92], [4.28, 6.17, 30.04], [2.61, 6.05, 27.43], [4.5, 4.13, 28.07], [2.73, 12.43, 38.22], [4.41, 2.03, 38.29], [2.73, 2.03, 36.24], [4.41, 12.44, 36.19], [2.74, 12.43, 34.15], [4.41, 2.03, 34.15], [2.73, 2.03, 32.13], [4.39, 12.44, 32.08], [2.62, 12.36, 30.04], [4.34, 2.05, 30.07], [2.62, 1.97, 27.86], [4.42, 12.43, 28.23]], "relaxed_positions_A": [[1.58, 6.9, 6.67], [1.78, 0.65, 6.67], [0.39, 9.42, 6.51], [2.98, 3.18, 6.53], [1.71, 4.81, 7.23], [1.65, 11.05, 7.23], [3.74, 10.59, 7.46], [6.33, 4.35, 7.46], [0.77, 8.1, 7.37], [2.59, 1.86, 7.38], [5.97, 2.32, 8.18], [4.08, 8.55, 8.18], [1.82, 8.75, 8.5], [1.52, 2.51, 8.5], [3.91, 1.32, 8.22], [6.14, 7.56, 8.2], [6.33, 0.09, 8.87], [3.73, 6.33, 8.87], [1.38, 5.3, 9.45], [1.97, 11.54, 9.44], [4.23, 11.78, 9.27], [5.83, 5.54, 9.27], [2.75, 5.92, 10.11], [0.6, 12.17, 10.1], [5.97, 3.35, 10.06], [4.09, 9.59, 10.06], [1.71, 9.34, 10.64], [1.65, 3.1, 10.64], [3.37, 4.61, 10.84], [6.68, 10.86, 10.83], [2.44, 7.16, 11.07], [0.92, 0.92, 11.07], [4.31, 12.09, 11.59], [5.74, 5.85, 11.59], [3.34, 2.12, 11.88], [0.01, 8.36, 11.88], [4.99, 9.9, 12.07], [5.06, 3.65, 12.07], [0.65, 3.32, 12.55], [2.7, 9.57, 12.55], [3.96, 0.81, 12.62], [6.09, 7.05, 12.62], [2.5, 7.41, 13.29], [0.85, 1.17, 13.29], [5.29, 1.43, 13.36], [4.77, 7.67, 13.36], [0.44, 6.56, 13.77], [2.91, 0.32, 13.77], [2.91, 5.28, 13.97], [0.44, 11.52, 13.97], [4.77, 10.41, 14.37], [5.29, 4.16, 14.37], [0.85, 4.43, 14.44], [2.5, 10.67, 14.44], [6.09, 11.03, 15.11], [3.96, 4.79, 15.11], [2.7, 8.52, 15.18], [0.65, 2.27, 15.18], [5.06, 1.94, 15.66], [4.99, 8.19, 15.66], [0.01, 9.72, 15.85], [3.34, 3.47, 15.85], [5.72, 12.25, 16.11], [4.33, 6.0, 16.11], [0.98, 4.72, 16.69], [2.37, 10.96, 16.69], [6.7, 7.25, 16.94], [3.36, 1.0, 16.94], [1.64, 2.53, 17.13], [1.71, 8.78, 17.13], [4.0, 8.45, 17.61], [6.06, 2.2, 17.61], [0.61, 5.93, 17.69], [2.74, 12.18, 17.69], [5.86, 0.05, 18.36], [4.2, 6.29, 18.36], [1.94, 6.56, 18.43], [1.41, 0.31, 18.43], [3.79, 11.69, 18.83], [6.27, 5.44, 18.83], [6.27, 10.4, 19.03], [3.79, 4.16, 19.03], [1.41, 3.05, 19.43], [1.94, 9.29, 19.43], [4.2, 9.55, 19.51], [5.86, 3.31, 19.51], [2.74, 3.67, 20.18], [0.61, 9.91, 20.18], [6.06, 1.16, 20.25], [4.0, 7.4, 20.25], [1.71, 7.07, 20.73], [1.64, 0.82, 20.73], [3.39, 2.33, 20.87], [6.67, 8.59, 20.89], [2.39, 4.88, 21.19], [0.98, 11.14, 21.16], [4.22, 9.79, 21.75], [5.78, 3.56, 21.76], [3.25, 12.33, 22.13], [0.08, 6.1, 22.02], [4.99, 7.62, 22.16], [5.07, 1.39, 22.17], [0.7, 1.17, 22.72], [2.66, 7.36, 22.76], [4.0, 11.02, 22.76], [6.1, 4.8, 22.72], [2.44, 5.22, 23.46], [1.04, 11.49, 23.43], [5.42, 11.67, 23.27], [4.73, 5.49, 23.31], [0.33, 4.37, 24.0], [3.14, 10.62, 24.1], [2.89, 3.07, 23.86], [0.57, 9.38, 23.93], [4.85, 8.16, 24.38], [5.17, 1.75, 24.45], [0.89, 2.14, 24.7], [2.51, 8.35, 24.71], [6.2, 8.83, 25.02], [3.92, 2.64, 25.05], [2.98, 6.26, 25.39], [0.47, 0.06, 25.27], [5.09, 12.12, 25.49], [5.19, 5.98, 25.51], [0.28, 7.52, 25.62], [2.97, 1.63, 25.91], [5.74, 10.06, 25.96], [4.58, 3.91, 25.77], [6.09, 8.28, 38.24], [1.06, 10.36, 38.32], [6.09, 10.37, 36.27], [1.06, 8.29, 36.21], [6.09, 8.28, 34.17], [1.06, 10.37, 34.18], [6.1, 10.4, 32.19], [0.99, 8.27, 32.1], [6.07, 8.15, 29.91], [0.88, 10.31, 30.04], [5.97, 10.08, 27.93], [1.29, 8.26, 27.99], [6.09, 4.12, 38.24], [1.06, 6.2, 38.32], [6.09, 6.2, 36.27], [1.06, 4.12, 36.21], [6.09, 4.12, 34.17], [1.06, 6.2, 34.18], [6.12, 6.15, 32.01], [1.1, 4.13, 32.1], [6.12, 4.12, 30.11], [1.27, 6.19, 30.0], [6.14, 6.25, 28.26], [0.91, 4.06, 27.89], [6.09, 12.44, 38.24], [1.06, 2.04, 38.32], [6.09, 2.04, 36.27], [1.06, 12.45, 36.21], [6.09, 12.45, 34.17], [1.06, 2.04, 34.18], [6.1, 2.04, 32.06], [1.09, 12.44, 32.15], [6.15, 0.05, 30.16], [1.18, 2.02, 30.04], [6.1, 1.94, 28.15], [0.92, 12.31, 27.97], [2.73, 8.28, 38.24], [4.41, 10.36, 38.32], [2.73, 10.37, 36.27], [4.41, 8.29, 36.21], [2.74, 8.28, 34.17], [4.41, 10.37, 34.18], [2.72, 10.32, 32.06], [4.48, 8.25, 32.11], [2.73, 8.4, 30.15], [4.54, 10.31, 30.13], [2.79, 10.37, 28.15], [4.17, 8.07, 27.95], [2.73, 4.12, 38.24], [4.41, 6.2, 38.32], [2.73, 6.2, 36.27], [4.41, 4.12, 36.21], [2.74, 4.12, 34.17], [4.41, 6.2, 34.18], [2.73, 6.24, 32.17], [4.39, 4.12, 32.12], [2.72, 4.08, 29.93], [4.28, 6.17, 30.07], [2.56, 6.02, 27.37], [4.53, 4.11, 28.09], [2.73, 12.44, 38.24], [4.41, 2.04, 38.32], [2.73, 2.04, 36.27], [4.41, 12.45, 36.21], [2.74, 12.45, 34.17], [4.41, 2.04, 34.18], [2.73, 2.04, 32.17], [4.37, 12.45, 32.1], [2.63, 12.29, 30.04], [4.3, 2.03, 30.08], [2.66, 1.92, 27.87], [4.45, 12.39, 28.23]], "largest_force_eV_per_A": 0.053}, "notes_on_the_results": {"known_limit": "Against measurements of liquid metals on crystals with a gap, this method's works of separation did worse than predicting no change. They are those of ideal, clean faces, and can be many times the measured ones, above all on diamond, SiC and nitrides. Our DFT code often warns that a k-mesh, which is shifted off Γ, lacks the crystal's symmetry. For 107 bulk crystals with that warning, the HSE06 gaps were within 0.1 eV of VASP's. Its effect on the slabs is untested. ", "warnings": ["The calculated cell of CuAu differs in shape from its measured one by over 5%, so the fit and the strains may not be the real crystal's."]}, "run_times": ["structure search with the learned potential PET-MAD and D3 (200 atoms): 690 s on 16 vCPUs (AMD EPYC).", "r²SCAN+rVV10 potentials and edges of a bulk crystal in our DFT code (32 atoms): 22 s on 16 vCPUs (Intel Xeon).", "HSE06 band edges of a bulk crystal in our DFT code (32 atoms): 7 s on 60 vCPUs (AMD EPYC).", "r²SCAN+rVV10 relaxation of a slab in our DFT code, 5 runs (72 to 200 atoms): 138 to 1,468 s each on 16 vCPUs (AMD EPYC).", "r²SCAN+rVV10 single point of a slab in our DFT code, 2 runs (200 atoms): 469 to 631 s each on 60 vCPUs (AMD EPYC).", "r²SCAN+rVV10 single point of a slab in our DFT code, 3 runs (72 to 128 atoms): 151 to 172 s each on 16 vCPUs (AMD EPYC)."]}